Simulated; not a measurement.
{"formula": "Ba2Ga3Ge", "space_group": "Fmmm", "property": "electric field gradients and quadrupole couplings", "method": {"name": "r²SCAN", "program": "dft", "known_error": "In our tests on 74 crystals, 83 quadrupole couplings of various elements lay typically 10% from the measured ones, and within 25% four times in five, though small ones can be far off."}, "notes": ["The gradients are for atoms at rest. Vzz is the tensor's principal value of largest size. A coupling is the size of eQVzz/h, for the isotope's tabulated quadrupole moment Q (Stone, IAEA, INDC(NDS)-0833, 2021). A site's number counts its element's sites in the structure's order."], "caution": "Some of these results are doubtful; see the notes after them.", "structure": {"cell": {"a": 8.754, "b": 10.258, "c": 15.136}, "sites": [["Ba", "8f", 0.25, 0.25, 0.25], ["Ba", "8h", 0, 0.24, 0], ["Ga", "8i", 0, 0, 0.3347], ["Ga", "16n", 0.2467, 0, 0.4171], ["Ge", "8i", 0, 0, 0.1674]], "relaxed_in": "r²SCAN", "starting_structure": "a calculated one from the Open Quantum Materials Database"}, "values": {"sites": {"Ba1": {"Vzz_1e21_V_per_m2": -2.5, "asymmetry": 0.07, "isotope": "137Ba", "quadrupole_coupling_size_MHz": 14.3, "highest_NQR_line_MHz": 7.15}, "Ba2": {"Vzz_1e21_V_per_m2": -1.36, "asymmetry": 0.34, "isotope": "137Ba", "quadrupole_coupling_size_MHz": 7.75, "highest_NQR_line_MHz": 3.95}, "Ga1": {"Vzz_1e21_V_per_m2": -3.56, "asymmetry": 0.55, "Vzz_axis": "along a", "isotope": "69Ga", "quadrupole_coupling_size_MHz": 14.7, "highest_NQR_line_MHz": 7.73}, "Ga2": {"Vzz_1e21_V_per_m2": -3.63, "asymmetry": 0.08, "Vzz_axis": "at 27° to its shortest bond (to Ga)", "isotope": "69Ga", "quadrupole_coupling_size_MHz": 15.0, "highest_NQR_line_MHz": 7.51}, "Ge": {"Vzz_1e21_V_per_m2": -4.81, "asymmetry": 0.25, "isotope": "73Ge", "quadrupole_coupling_size_MHz": 22.8, "highest_NQR_line_MHz": 3.78}}}, "ground_state": {"method": "r²SCAN", "program": "dft", "energy_above_hull_meV_per_atom": 0, "magnetic_order": "none"}, "notes_on_the_results": {"notes": ["By Löwdin's projections, Ga1's p orbital along the axis of Vzz holds 0.77 electrons, and the two across it 0.74 each on average; Ga2's p orbital along the axis of Vzz holds 0.77 electrons, and the two across it 0.74 each on average. These counts move charge from anions to cations, so they compare only between sites with like neighbours, and to about 0.03 electron. In our tests an imbalance of under 0.2 electron followed the gradient poorly.", "At Ba1, Ba2 and Ge, a coarser mesh of k-points may change the gradient by up to a quarter, or by 0.04 × 10²¹ V/m² where it is small."]}, "run_times": {"this_property": ["r²SCAN single point with electric field gradients, 2 runs (12 atoms): 13 s (288 k-points) and 19 s (600 k-points) on 16 vCPUs (AMD EPYC).", "r²SCAN single point (12 atoms, 288 k-points): 23 s on 16 vCPUs (AMD EPYC).", "Together these used 15 vCPU-minutes."]}}